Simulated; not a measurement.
{"material": "amorphous Pr₀.₆Ti₀.₄O₁.₀₃N₀.₄₄ on GaN", "family": "amorphous insulators on GaN and silicon carbide", "design": {"channel": "GaN", "host": "Pr", "guest": "Ti", "share": 0.4, "nitrogen": 0.3}, "what": "one cell of amorphous Pr₀.₆Ti₀.₄O₁.₀₃N₀.₄₄", "formula": "Pr24Ti16N18O41", "method": "Quenched from the melt with the learned potential PET-MAD, which also gave the vibrations, and relaxed with its cell in r²SCAN (our DFT code). The gap with vibrations is from one snapshot, so its difference from the gap at rest is noisy. A gap is at Γ. It passes over one filled level for every 20 anions, and up to as many empty ones that are spread over fewer than ten atoms. The optical permittivity is from r²SCAN in VASP.", "check_against_measurements": {"summary": "Barriers for holes were compared with 18 photoemission values from three groups, mostly of simple oxides on GaN. A change of insulator within one group's values was 0.63 eV off, against 1.03 eV for predicting no change, but among the metal oxides alone it was hardly better than predicting no change. Barriers for electrons failed the same check (1.6 eV off, no better than no change), and oxynitrides, the interface's own dipole and the other properties are unchecked.", "properties": {"barrier for holes": {"bar": "missed, with an error in a change of 0.63 eV, where 0.5 was allowed and predicting no change gives 1.03", "least_change_taken_as_resolved": "0.65 eV"}}, "failed": {"barrier for electrons": "an error in a change of 1.63 eV, against a bar of 0.50 and 1.60 for predicting no change"}}, "known_limit": "Against 12 measured cases on GaN and SiC, ten of this method's conduction edges were within about 0.8 eV, as often high as low. MgO's was about 3 eV too low, and that of an oxide of Al and Ti 1.5 eV too high. So a change in the barrier for electrons between insulators was no better than predicting none. Where our DFT code holds a lanthanide's 4f shell in the core, it uses pslibrary's PAW files with an added f projector. That projector was set by agreement with VASP, so a repeat in VASP isn't wholly independent.", "caveats": ["The learned potential treated Pr as La. DFT has Pr with its 4f shell in the core, so the edges leave out any 4f levels.", "By our own rule, a cell is partly crystallised if its cations' strongest Bragg peak is over half a perfect crystal's. Glassy ones have 0.15 to 0.4 of it, and some lie between.", "The hybrid's gaps of these glasses can miss those of real films by about 2 eV either way. Silica's is 9.9 eV against a measured 8.9 (Afanas'ev and Stesmans, 2000), and MgO's barriers on GaN are 2.3 eV for holes and 0.1 for electrons, against a measured 1.2 and 2.8 (Supardan and colleagues, 2019)."], "quench_ps": 13.8, "partly_crystallised": false, "density_g_cm3": 5.43, "optical_permittivity_zz": 4.929, "gap_ev": {"r2scan": 2.862, "hse06": 3.734, "dielectric_dependent_pbe0": 4.104, "dielectric_dependent_pbe0_with_vibrations": 3.717}, "cations": {"Pr": {"anions_around": 6.875, "median_bond_angstrom": 2.504}, "Ti": {"anions_around": 4.562, "median_bond_angstrom": 1.892}}, "largest_force_left_ev_angstrom": 0.025, "structure_from_learned_potential": {"lattice_angstrom": [[11.705, 0.0, 0.0], [0.0, 11.705, 0.0], [0.0, 0.0, 11.705]], "sites_fractional": [["O", 0.7766, 0.1098, 0.1624], ["Ti", 0.9935, 0.8408, 0.9514], ["N", 0.9358, 0.3753, 0.0907], ["O", 0.699, 0.5621, 0.7514], ["Pr", 0.9359, 0.3008, 0.6999], ["Ti", 0.8091, 0.5769, 0.6383], ["N", 0.1106, 0.1752, 0.6122], ["Pr", 0.9282, 0.7241, 0.4421], ["O", 0.6607, 0.1653, 0.3576], ["O", 0.1443, 0.5805, 0.8733], ["Pr", 0.332, 0.0708, 0.5625], ["O", 0.4892, 0.041, 0.2397], ["Ti", 0.5642, 0.0477, 0.394], ["O", 0.4801, 0.1039, 0.7609], ["N", 0.6678, 0.9199, 0.3608], ["Pr", 0.075, 0.2865, 0.2834], ["Pr", 0.4255, 0.2329, 0.9073], ["Pr", 0.2932, 0.4837, 0.7425], ["N", 0.4707, 0.3633, 0.094], ["Pr", 0.1059, 0.3847, 0.9581], ["O", 0.126, 0.1068, 0.006], ["O", 0.116, 0.41, 0.6768], ["Ti", 0.8134, 0.3988, 0.9754], ["Pr", 0.7056, 0.0151, 0.9894], ["N", 0.9316, 0.693, 0.9667], ["O", 0.4286, 0.1701, 0.4087], ["O", 0.8049, 0.6726, 0.2858], ["O", 0.903, 0.9723, 0.9473], ["N", 0.2777, 0.2462, 0.2138], ["Ti", 0.5334, 0.4783, 0.0033], ["Ti", 0.7831, 0.3366, 0.454], ["N", 0.4729, 0.5187, 0.6256], ["Pr", 0.4504, 0.9191, 0.8108], ["N", 0.7444, 0.6608, 0.5274], ["N", 0.4605, 0.6189, 0.007], ["N", 0.6928, 0.4999, 0.0468], ["O", 0.8826, 0.2886, 0.3456], ["O", 0.8912, 0.0853, 0.7316], ["O", 0.1144, 0.8065, 0.4573], ["Ti", 0.3314, 0.1161, 0.2851], ["Pr", 0.2217, 0.5879, 0.381], ["Pr", 0.6449, 0.7141, 0.0159], ["Pr", 0.6521, 0.2674, 0.1789], ["N", 0.5255, 0.8958, 0.0159], ["O", 0.4619, 0.682, 0.4274], ["N", 0.6585, 0.396, 0.377], ["Ti", 0.9837, 0.6031, 0.8393], ["O", 0.0167, 0.8679, 0.7924], ["Pr", 0.4403, 0.8275, 0.2858], ["Ti", 0.7484, 0.827, 0.2532], ["N", 0.702, 0.9357, 0.7766], ["O", 0.95, 0.6491, 0.6816], ["O", 0.0343, 0.5985, 0.3127], ["O", 0.8485, 0.4423, 0.5611], ["O", 0.7625, 0.8564, 0.104], ["O", 0.3289, 0.2979, 0.609], ["O", 0.8592, 0.8827, 0.5965], ["Pr", 0.633, 0.5894, 0.3581], ["Pr", 0.6757, 0.1443, 0.6972], ["O", 0.2689, 0.3318, 0.8695], ["O", 0.0199, 0.2363, 0.8636], ["O", 0.2191, 0.4788, 0.1298], ["Pr", 0.2656, 0.6642, 0.0537], ["O", 0.3853, 0.4596, 0.3232], ["O", 0.3434, 0.0308, 0.9502], ["Ti", 0.8601, 0.936, 0.7448], ["O", 0.2714, 0.7225, 0.2405], ["Pr", 0.8417, 0.0768, 0.3608], ["Ti", 0.1762, 0.3107, 0.5727], ["O", 0.5899, 0.0465, 0.5532], ["Ti", 0.4506, 0.0131, 0.0824], ["O", 0.9035, 0.8765, 0.3124], ["O", 0.7996, 0.2103, 0.5493], ["O", 0.2602, 0.943, 0.7056], ["Ti", 0.4254, 0.6665, 0.5798], ["N", 0.9212, 0.4629, 0.8563], ["Pr", 0.1159, 0.9241, 0.2913], ["N", 0.292, 0.9847, 0.1751], ["Ti", 0.3431, 0.3896, 0.1875], ["O", 0.4255, 0.9414, 0.4409], ["O", 0.6075, 0.7346, 0.2142], ["O", 0.5445, 0.1326, 0.0392], ["O", 0.4995, 0.4196, 0.8502], ["N", 0.2716, 0.6427, 0.5947], ["Pr", 0.1464, 0.7871, 0.6489], ["Pr", 0.478, 0.352, 0.4755], ["Ti", 0.2149, 0.9884, 0.0371], ["Pr", 0.6573, 0.8492, 0.5751], ["O", 0.1588, 0.3805, 0.4292], ["Pr", 0.1019, 0.0758, 0.7867], ["O", 0.4876, 0.7809, 0.6704], ["O", 0.6141, 0.332, 0.6432], ["N", 0.7629, 0.2534, 0.9484], ["O", 0.0132, 0.0986, 0.2509], ["Ti", 0.5824, 0.4606, 0.7209], ["Pr", 0.9219, 0.5776, 0.1547], ["O", 0.219, 0.0721, 0.3854], ["Pr", 0.9353, 0.1578, 0.0499], ["N", 0.135, 0.848, 0.0262]]}, "structure_after_r2scan": {"lattice_angstrom": [[11.873, 0.519, -0.225], [0.519, 12.038, -0.447], [-0.225, -0.447, 10.858]], "sites_fractional": [["O", 0.7909, 0.1008, 0.1472], ["Ti", 0.0355, 0.8552, 0.9251], ["N", 0.9175, 0.3287, 0.101], ["O", 0.6964, 0.5679, 0.7905], ["Pr", 0.9523, 0.3128, 0.7267], ["Ti", 0.8008, 0.5894, 0.6655], ["N", 0.0995, 0.2362, 0.5626], ["Pr", 0.9296, 0.7393, 0.478], ["O", 0.6271, 0.18, 0.3487], ["O", 0.1785, 0.5586, 0.8932], ["Pr", 0.3089, 0.1348, 0.5773], ["O", 0.4729, 0.0306, 0.2375], ["Ti", 0.5489, 0.063, 0.398], ["O", 0.4709, 0.1361, 0.7275], ["N", 0.6525, 0.9183, 0.3342], ["Pr", 0.0513, 0.2369, 0.3349], ["Pr", 0.4214, 0.2256, 0.9224], ["Pr", 0.3241, 0.4775, 0.7709], ["N", 0.4779, 0.3492, 0.1123], ["Pr", 0.1188, 0.3704, 0.002], ["O", 0.0649, 0.9886, 0.0481], ["O", 0.0889, 0.4547, 0.7], ["Ti", 0.8254, 0.4054, 0.9871], ["Pr", 0.7119, 0.9618, 0.0208], ["N", 0.0203, 0.7138, 0.9727], ["O", 0.4119, 0.1739, 0.4059], ["O", 0.8072, 0.6681, 0.3099], ["O", 0.8827, 0.9286, 0.9282], ["N", 0.2609, 0.2421, 0.1812], ["Ti", 0.5319, 0.4537, 0.0149], ["Ti", 0.7722, 0.3341, 0.4877], ["N", 0.4954, 0.5157, 0.6441], ["Pr", 0.4714, 0.9534, 0.7912], ["N", 0.7386, 0.677, 0.5523], ["N", 0.442, 0.584, 0.9827], ["N", 0.683, 0.4804, 0.0637], ["O", 0.8543, 0.2669, 0.3553], ["O", 0.883, 0.0746, 0.7578], ["O", 0.091, 0.8515, 0.4974], ["Ti", 0.3164, 0.1148, 0.2645], ["Pr", 0.2182, 0.5892, 0.3644], ["Pr", 0.6084, 0.6852, 0.9873], ["Pr", 0.7022, 0.2871, 0.1967], ["N", 0.5191, 0.8718, 0.0004], ["O", 0.4899, 0.7024, 0.447], ["N", 0.6602, 0.4012, 0.3864], ["Ti", 0.0274, 0.5866, 0.8407], ["O", 0.0184, 0.8657, 0.7536], ["Pr", 0.4402, 0.8356, 0.294], ["Ti", 0.7382, 0.8023, 0.2512], ["N", 0.6868, 0.9463, 0.7754], ["O", 0.9383, 0.6477, 0.7019], ["O", 0.0462, 0.6799, 0.2945], ["O", 0.84, 0.4461, 0.5881], ["O", 0.7682, 0.7759, 0.0812], ["O", 0.3095, 0.3426, 0.5955], ["O", 0.8458, 0.9048, 0.5747], ["Pr", 0.6454, 0.5896, 0.3633], ["Pr", 0.6905, 0.1609, 0.7181], ["O", 0.2705, 0.3366, 0.879], ["O", 0.059, 0.2198, 0.8792], ["O", 0.2331, 0.4924, 0.1472], ["Pr", 0.2629, 0.6748, 0.0441], ["O", 0.3756, 0.4478, 0.3436], ["O", 0.3409, 0.047, 0.9345], ["Ti", 0.8465, 0.9323, 0.7539], ["O", 0.2695, 0.7443, 0.257], ["Pr", 0.8053, 0.0572, 0.371], ["Ti", 0.1537, 0.3747, 0.5652], ["O", 0.6511, 0.0586, 0.5324], ["Ti", 0.4484, 0.9986, 0.0666], ["O", 0.8844, 0.8645, 0.2893], ["O", 0.8328, 0.2044, 0.577], ["O", 0.2243, 0.9982, 0.6645], ["Ti", 0.4303, 0.6573, 0.5897], ["N", 0.9471, 0.4903, 0.9197], ["Pr", 0.0937, 0.8902, 0.2902], ["N", 0.2955, 0.9656, 0.1516], ["Ti", 0.3398, 0.379, 0.1939], ["O", 0.4568, 0.9617, 0.4821], ["O", 0.5946, 0.719, 0.2101], ["O", 0.5516, 0.0921, 0.0104], ["O", 0.5198, 0.38, 0.848], ["N", 0.2808, 0.6351, 0.5809], ["Pr", 0.2089, 0.8134, 0.684], ["Pr", 0.4911, 0.3428, 0.4721], ["Ti", 0.2171, 0.9796, 0.0045], ["Pr", 0.6377, 0.8642, 0.5589], ["O", 0.118, 0.4191, 0.41], ["Pr", 0.0316, 0.0373, 0.5957], ["O", 0.4323, 0.7849, 0.6956], ["O", 0.6449, 0.3322, 0.6227], ["N", 0.7933, 0.289, 0.8727], ["O", 0.0001, 0.0557, 0.3851], ["Ti", 0.606, 0.4493, 0.7374], ["Pr", 0.9262, 0.6373, 0.131], ["O", 0.212, 0.0856, 0.3674], ["Pr", 0.9231, 0.1446, 0.981], ["N", 0.2069, 0.8416, 0.9196]]}, "run_times": ["r²SCAN and HSE06 on the channel's crystal in our DFT code (4 atoms): 11 s on 16 vCPUs (Intel Xeon).", "melt, quench and vibrations of the glass with PET-MAD, 6 runs (99 atoms): 926 to 1,402 s each on 4 vCPUs (AMD EPYC, Intel Xeon).", "r²SCAN relaxation of the glass in our DFT code, 6 runs (99 atoms): 269 to 1,143 s each on 16 vCPUs (Intel Xeon).", "levels of the glass in our DFT code, once with HSE06 and twice with dielectric-dependent PBE0, 6 runs (99 atoms): 393 to 760 s each on 16 vCPUs (Intel Xeon).", "melt and quench of the insulator on the channel with PET-MAD, 10 runs (280 atoms): 1,104 to 1,609 s each on 16 vCPUs (AMD EPYC).", "r²SCAN relaxation of the stack in our DFT code, 10 runs (370 atoms): 671 to 1,800 s each on 16 vCPUs (Intel Xeon)."]}